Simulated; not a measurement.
{"formula": "Ti6ZnAl5", "space_group": "Cmmm", "property": "orbital make-up of the electronic states", "method": {"name": "r²SCAN, with Löwdin's projections of the states", "program": "our DFT code", "known_error": "In our tests on 61 crystals, our DFT code and VASP agreed within 0.05 eV on a centre and 1 point on a share nine times in ten, but another choice of orbitals often changes a share by 10 to 60% of itself, and typically moves a centre by 0.1 eV, or by 0.3 for an early metal's d and 0.7 for a metal's p."}, "notes": ["Our DFT code projects the states on free atoms' orbitals, made orthogonal by Löwdin's method, and our own script averages over energy, so counts and shares are approximate.", "A shell's centre is the mean energy of the middle 80% of its filled states, over all its element's atoms, and its marks are the means around their 10% and 90% points. Its count includes its share of the bonds, so a formally empty shell has one too.", "In our tests against measurement (in arXiv:1505.05245 and arXiv:2007.11150), r²SCAN put the d states of Zn and Cd 1.6 to 3.2 eV too high.", "Energies are from the Fermi level, and states are counted down to −17 eV. A shell may have gaps between its marks, so its centre is a mean and needn't be a level. Weight in a distant band can pull a mark far out, and the centre too.", "Densities of states are of both spins, and are converged to about 5%, except beside narrow peaks and in dips. Those at the Fermi level are averaged over about 0.1 eV, so beside a steep edge they take in its tail.", "The rest of the states lies in shells that aren't named, such as most elements' outer s, or in no orbital, as between the atoms. Most metals' empty p shells aren't projected on, so their neighbours' counts and shares take in part of that weight.", "The remaining notes are on the crystal's structure and ground state.", "r²SCAN can give a metal moments that are too large, or that the real one lacks, and can choose the wrong order."], "caution": "The crystal's structure or ground state is in some doubt; see the notes after the results.", "structure": {"cell": {"a": 3.939, "b": 11.859, "c": 8.23}, "sites": [["Ti", "4k", 0, 0, 0.2508], ["Ti", "8n", 0, 0.3333, 0.248], ["Zn", "2b", 0.5, 0, 0], ["Al", "2c", 0.5, 0, 0.5], ["Al", "4i", 0, 0.1651, 0], ["Al", "4j", 0, 0.1672, 0.5]], "relaxed_in": "r²SCAN", "starting_structure": "a calculated one from the Alexandria database"}, "values": {"filled_shells": {"Ti 3d": {"electrons_per_atom": 3.0, "centre_eV": -1.48, "lower_mark_eV": -3.9, "upper_mark_eV": -0.3}, "Zn 3d": {"electrons_per_atom": 9.9, "centre_eV": -7.32, "lower_mark_eV": -7.5, "upper_mark_eV": -7.2}, "Al 3p": {"electrons_per_atom": 2.5, "centre_eV": -3.04, "lower_mark_eV": -6.6, "upper_mark_eV": -1.0}}, "states_at_the_fermi_level_per_eV_per_atom": 0.46, "mean_states_per_eV_per_atom_in_ranges_from_the_fermi_level": {"−1.5 to 0 eV": 0.74, "−0.3 to 0 eV": 0.72, "0 to 0.3 eV": 0.6, "0 to 1.5 eV": 0.73}, "shares_at_the_fermi_level_percent": {"Ti 3d": 77, "Al 3p": 14, "the rest": 8}, "states_at_the_fermi_level_per_eV_per_atom_of_its_element": {"Ti 3d": 0.71, "Zn 3d": 0.017, "Al 3p": 0.16}}, "ground_state": {"method": "r²SCAN", "program": "our DFT code", "energy_above_hull_meV_per_atom": 3, "magnetic_order": "antiferromagnetic", "kind_of_order_is_decided_in_this_method": false}, "notes_on_the_results": {"notes": ["Within 1.5 eV of the Fermi level the density of states, per eV and atom and averaged over about 0.1 eV, is highest (1.05) at −1.20 eV. It stays above half of that from −2.53 to −0.03 eV, which reaches beyond those 1.5 eV. Within 1.5 eV of the Fermi level it is lowest (0.46) at the Fermi level.", "The remaining notes are on the crystal's structure and ground state.", "The magnetic order is undecided, since the lowest states are too close to rank with confidence.", "In its magnetic order, a distortion strains the crystal by up to 0.4% and shifts atoms by up to 0.01 Å, which is averaged out in the structure that is given."]}, "run_times": {"this_property": ["Our DFT code, r²SCAN single point with density of states (24 atoms, 150 k-points, 792-point k-mesh for the density of states, spin-polarised): 1.9 min on 16 vCPUs (AMD EPYC)."]}}